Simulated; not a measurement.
{"formula": "TiV2Te6", "space_group": "C2/m", "property": "orbital make-up of the electronic states", "method": {"name": "r²SCAN+rVV10, with Löwdin's projections of the states", "program": "our DFT code", "known_error": "In our tests on 61 crystals, our DFT code and VASP agreed within 0.05 eV on a centre and 1 point on a share nine times in ten, but another choice of orbitals often changes a share by 10 to 60% of itself, and typically moves a centre by 0.1 eV, or by 0.3 for an early metal's d and 0.7 for a metal's p."}, "notes": ["Our DFT code projects the states on free atoms' orbitals, made orthogonal by Löwdin's method, and our own script averages over energy, so counts and shares are approximate.", "A shell's centre is the mean energy of the middle 80% of its filled states, over all its element's atoms, and its marks are the means around their 10% and 90% points. Its count includes its share of the bonds, so a formally empty shell has one too.", "Energies are from the Fermi level, and states are counted down to −17 eV. A shell may have gaps between its marks, so its centre is a mean and needn't be a level. Weight in a distant band can pull a mark far out, and the centre too.", "Densities of states are of both spins, and are converged to about 5%, except beside narrow peaks and in dips. Those at the Fermi level are averaged over about 0.1 eV, so beside a steep edge they take in its tail.", "The rest of the states lies in shells that aren't named, such as most elements' outer s, or in no orbital, as between the atoms. Most metals' empty p shells aren't projected on, so their neighbours' counts and shares take in part of that weight.", "These states are calculated without spin–orbit coupling, which would split Te 5p.", "The remaining notes are on the crystal's structure and ground state.", "r²SCAN+rVV10 can give a metal moments that are too large, or that the real one lacks, and can choose the wrong order."], "caution": "The crystal's structure or ground state is in some doubt; see the notes after the results.", "structure": {"cell": {"a": 14.551, "b": 3.678, "c": 9.233, "beta": 106.85}, "sites": [["Ti", "2a", 0, 0, 0], ["V", "4i", 0.3451, 0, 0.6832], ["Te", "4i", 0.0179, 0, 0.3077], ["Te", "4i", 0.2999, 0, 0.3706], ["Te", "4i", 0.3571, 0, 0.981]], "relaxed_in": "r²SCAN+rVV10", "starting_structure": "a calculated one, made by putting other elements into a structure from the Materials Project or the Crystallography Open Database and relaxing it with the learned potential PET-OMat"}, "values": {"filled_shells": {"Ti 3d": {"electrons_per_atom": 2.9, "centre_eV": -2.12, "lower_mark_eV": -5.7, "upper_mark_eV": -0.5}, "V 3d": {"electrons_per_atom": 3.9, "centre_eV": -1.57, "lower_mark_eV": -4.1, "upper_mark_eV": -0.3}, "Te 5s": {"electrons_per_atom": 1.8, "centre_eV": -11.03, "lower_mark_eV": -12.0, "upper_mark_eV": -8.2}, "Te 5p": {"electrons_per_atom": 4.3, "centre_eV": -2.67, "lower_mark_eV": -4.6, "upper_mark_eV": -0.9}}, "states_at_the_fermi_level_per_eV_per_atom": 0.44, "mean_states_per_eV_per_atom_in_ranges_from_the_fermi_level": {"−1.5 to 0 eV": 0.79, "−0.3 to 0 eV": 0.65, "0 to 0.3 eV": 0.38, "0 to 1.5 eV": 0.61}, "shares_at_the_fermi_level_percent": {"Te 5p": 43, "V 3d": 43, "Ti 3d": 10, "Te 5s": 1, "the rest": 3}, "states_at_the_fermi_level_per_eV_per_atom_of_its_element": {"Ti 3d": 0.38, "V 3d": 0.86, "Te 5s": 0.01, "Te 5p": 0.29}}, "ground_state": {"method": "r²SCAN+rVV10", "program": "our DFT code", "energy_above_hull_meV_per_atom": 67, "magnetic_order": "ferromagnetic", "kind_of_order_is_decided_in_this_method": false}, "notes_on_the_results": {"notes": ["Within 1.5 eV of the Fermi level the density of states, per eV and atom and averaged over about 0.1 eV, is highest (1.17) at the lower end of that range. Within 1.5 eV of the Fermi level it is lowest (0.38) at +0.15 eV.", "The remaining notes are on the crystal's structure and ground state.", "The magnetic order is undecided, since the lowest states are too close to rank with confidence."]}, "run_times": {"this_property": ["Our DFT code, r²SCAN+rVV10 single point with density of states (9 atoms, 400 k-points, 2,592-point k-mesh for the density of states, spin-polarised): 3.3 min on 16 vCPUs (AMD EPYC)."]}}